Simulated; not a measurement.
{"formula": "C18H20N8O2Pt", "space_group": "P-1", "property": "electric field gradients and quadrupole couplings", "method": {"name": "r²SCAN+rVV10", "program": "dft", "known_error": "In our tests on 74 crystals, 83 quadrupole couplings of various elements lay typically 10% from the measured ones, and within 25% four times in five, though small ones can be far off."}, "notes": ["The gradients are for atoms at rest. Vzz is the tensor's principal value of largest size. A coupling is the size of eQVzz/h, for the isotope's tabulated quadrupole moment Q (Stone, IAEA, INDC(NDS)-0833, 2021). A site's number counts its element's sites in the structure's order.", "Spin–orbit coupling is left out, which can move the gradients at and beside Pt. In our tests it moved some heavy elements' by next to nothing, and Bi's in Bi₂Se₃ by over half.", "Our tests had no ²H, and no ¹⁴N in a molecule. Where water or a CH₃, NH₃ or NH₄ group turns, a measured coupling is an average, and can be far smaller.", "The remaining notes are on the crystal's structure and ground state.", "In a crystal of molecules, the gap in r²SCAN+rVV10 was typically 35 to 45% narrower than by G₀W₀ in our tests.", "With spin–orbit coupling a gap in r²SCAN+rVV10 is usually too narrow, so it needn't be nearer the real one than the gap without."], "caution": "Some of these results are doubtful; see the notes after them.", "structure": {"cell": {"a": 4.506, "b": 10.385, "c": 10.81, "alpha": 68.81, "beta": 79.78, "gamma": 88.81}, "sites": [["Pt", "1a", 0, 0, 0], ["C", "2i", 0.1127, 0.1784, 0.8508], ["C", "2i", 0.1679, 0.6442, 0.5406], ["C", "2i", 0.157, 0.8573, 0.5924], ["C", "2i", 0.231, 0.0534, 0.115], ["C", "2i", 0.2665, 0.7969, 0.485], ["C", "2i", 0.3048, 0.6442, 0.7497], ["C", "2i", 0.3235, 0.6144, 0.9859], ["C", "2i", 0.4064, 0.5693, 0.878], ["C", "2i", 0.4173, 0.5458, 0.1072], ["O", "2i", 0.4141, 0.1852, 0.5446], ["N", "2i", 0.1774, 0.2824, 0.7601], ["N", "2i", 0.2503, 0.5761, 0.673], ["N", "2i", 0.2696, 0.7779, 0.7148], ["N", "2i", 0.3682, 0.0819, 0.1836], ["H", "2i", 0.0762, 0.3665, 0.4523], ["H", "2i", 0.0893, 0.1458, 0.3861], ["H", "2i", 0.1687, 0.8506, 0.3953], ["H", "2i", 0.1817, 0.7018, 0.9759], ["H", "2i", 0.2416, 0.9639, 0.5611], ["H", "2i", 0.2417, 0.4699, 0.711], ["H", "2i", 0.2798, 0.5936, 0.4732], ["H", "2i", 0.373, 0.831, 0.7614], ["H", "2i", 0.3413, 0.209, 0.6237], ["H", "2i", 0.349, 0.5815, 0.1901]], "relaxed_in": "r²SCAN+rVV10", "starting_structure": "a measured one from the Crystallography Open Database"}, "values": {"sites": {"Pt": {"Vzz_1e21_V_per_m2": null}, "C1": {"Vzz_1e21_V_per_m2": -5.82, "asymmetry": 0.08}, "C2": {"Vzz_1e21_V_per_m2": 3.24, "asymmetry": 0.12}, "C3": {"Vzz_1e21_V_per_m2": 3.38, "asymmetry": 0.29}, "C4": {"Vzz_1e21_V_per_m2": -5.3, "asymmetry": 0.04}, "C5": {"Vzz_1e21_V_per_m2": 3.4, "asymmetry": 0.33}, "C6": {"Vzz_1e21_V_per_m2": 2.89, "asymmetry": 0.53}, "C7": {"Vzz_1e21_V_per_m2": 3.26, "asymmetry": 0.17}, "C8": {"Vzz_1e21_V_per_m2": 2.13, "asymmetry": 0.89}, "C9": {"Vzz_1e21_V_per_m2": 3.1, "asymmetry": 0.15}, "O": {"Vzz_1e21_V_per_m2": -16.6, "asymmetry": 0.92, "isotope": "17O", "quadrupole_coupling_size_MHz": 10.3, "highest_NQR_line_MHz": 2.76}, "N1": {"Vzz_1e21_V_per_m2": -6.7, "asymmetry": 0.12, "Vzz_axis": "towards a neighbouring C", "isotope": "14N", "quadrupole_coupling_size_MHz": 3.31, "highest_NQR_line_MHz": 2.58}, "N2": {"Vzz_1e21_V_per_m2": -6.68, "asymmetry": 0.49, "Vzz_axis": "at 89° to the line to its nearest atom, an H", "isotope": "14N", "quadrupole_coupling_size_MHz": 3.3, "highest_NQR_line_MHz": 2.88}, "N3": {"Vzz_1e21_V_per_m2": -5.68, "asymmetry": 0.64, "Vzz_axis": "at 85° to the line to its nearest atom, an H", "isotope": "14N", "quadrupole_coupling_size_MHz": 2.81, "highest_NQR_line_MHz": 2.55}, "N4": {"Vzz_1e21_V_per_m2": -7.02, "asymmetry": 0.07, "Vzz_axis": "towards a neighbouring C", "isotope": "14N", "quadrupole_coupling_size_MHz": 3.47, "highest_NQR_line_MHz": 2.67}, "H1": {"Vzz_1e21_V_per_m2": 2.64, "asymmetry": 0.06, "isotope": "2H", "quadrupole_coupling_size_MHz": 0.182, "highest_NQR_line_MHz": 0.139}, "H2": {"Vzz_1e21_V_per_m2": 2.68, "asymmetry": 0.06, "isotope": "2H", "quadrupole_coupling_size_MHz": 0.185, "highest_NQR_line_MHz": 0.141}, "H3": {"Vzz_1e21_V_per_m2": 2.62, "asymmetry": 0.04, "isotope": "2H", "quadrupole_coupling_size_MHz": 0.181, "highest_NQR_line_MHz": 0.138}, "H4": {"Vzz_1e21_V_per_m2": 2.81, "asymmetry": 0.07, "isotope": "2H", "quadrupole_coupling_size_MHz": 0.194, "highest_NQR_line_MHz": 0.149}, "H5": {"Vzz_1e21_V_per_m2": 2.62, "asymmetry": 0.07, "isotope": "2H", "quadrupole_coupling_size_MHz": 0.181, "highest_NQR_line_MHz": 0.139}, "H6": {"Vzz_1e21_V_per_m2": 2.77, "asymmetry": 0.2, "isotope": "2H", "quadrupole_coupling_size_MHz": 0.191, "highest_NQR_line_MHz": 0.153}, "H7": {"Vzz_1e21_V_per_m2": 2.71, "asymmetry": 0.06, "isotope": "2H", "quadrupole_coupling_size_MHz": 0.187, "highest_NQR_line_MHz": 0.143}, "H8": {"Vzz_1e21_V_per_m2": 2.54, "asymmetry": 0.23, "isotope": "2H", "quadrupole_coupling_size_MHz": 0.175, "highest_NQR_line_MHz": 0.142}, "H9": {"Vzz_1e21_V_per_m2": 3.71, "asymmetry": 0.16, "isotope": "2H", "quadrupole_coupling_size_MHz": 0.256, "highest_NQR_line_MHz": 0.202}, "H10": {"Vzz_1e21_V_per_m2": 2.84, "asymmetry": 0.07, "isotope": "2H", "quadrupole_coupling_size_MHz": 0.196, "highest_NQR_line_MHz": 0.15}}}, "ground_state": {"method": "r²SCAN+rVV10", "program": "dft", "energy_above_hull_meV_per_atom": 191, "magnetic_order": "none"}, "notes_on_the_results": {"notes": ["In 10²¹ V/m², Vzz comes out as +56.8 (asymmetry 0.06) at Pt. That isn't given as a value, since it's what is left of large parts that cancel, on which our codes have disagreed.", "By Löwdin's projections, N1's p orbital along the axis of Vzz holds 1.47 electrons, and the two across it 1.21 each on average; N2's p orbital along the axis of Vzz holds 1.57 electrons, and the two across it 1.24 each on average; N4's p orbital along the axis of Vzz holds 1.47 electrons, and the two across it 1.18 each on average. These counts move charge from anions to cations, so they compare only between sites with like neighbours, and to about 0.03 electron. In our tests such counts followed large changes of a gradient, but not always those of about 10%.", "Where the asymmetry is near 1, Vzz's sign and axis say little."]}, "run_times": {"this_property": ["r²SCAN+rVV10 single point with electric field gradients (49 atoms, 84 k-points): 15 s on 16 vCPUs (AMD EPYC).", "r²SCAN+rVV10 single point (49 atoms, 84 k-points): 32 s on 16 vCPUs (AMD EPYC).", "Together these used 13 vCPU-minutes."]}}